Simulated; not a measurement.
{"formula": "KMgF3", "space_group": "Pm-3m", "property": "relaxed structure and ground state", "method": {"name": "r²SCAN+rVV10", "program": "dft", "in_general": "The crystal is relaxed with density functional theory in a plane-wave PAW code, using r²SCAN+rVV10, with spin. That is r²SCAN, a meta-GGA functional, with the nonlocal rVV10 term for dispersion forces. DFT starts from a learned potential's guess (PET-MAD or PET-OMat) where that lies near the starting structure, and from the starting structure too where the guess goes far. A few collinear magnetic orders are tried wherever a moment survives, and the relaxation keeps the starting symmetry unless such an order lowers it. All this is at 0 K, for perfectly ordered crystals, without zero-point energy, spin–orbit coupling or a Hubbard U."}, "values": {"volume_Å3_per_atom": 12.44, "density_g_per_cm3": 3.21, "formation_energy_eV_per_atom": -3.624, "cohesive_energy_eV_per_atom": 4.7, "band_gap_eV": 8.33, "least_direct_gap_eV": 8.65, "magnetic_order": "none"}, "structure": {"cell": {"a": 3.962}, "sites": [["K", "1a", 0, 0, 0], ["Mg", "1b", 0.5, 0.5, 0.5], ["F", "3c", 0, 0.5, 0.5]], "relaxed_in": "r²SCAN+rVV10", "starting_structure": "a measured one from the Crystallography Open Database", "before_relaxation": {"space_group": "Pm-3m", "cell": {"a": 3.99}, "sites": [["K", "1a", 0, 0, 0], ["Mg", "1b", 0.5, 0.5, 0.5], ["F", "3c", 0, 0.5, 0.5]]}}, "measured": ["Measured at an unlisted temperature: a = 3.990 Å (Chakhmouradian et al., Physics and Chemistry of Minerals, 2001; COD 9006966). The relaxed volume is 2.1% smaller."], "notes_on_the_results": {"notes": ["Relaxed KMgF₃: space group Pm-3m, 5 atoms in the primitive cell, 12.44 Å³ per atom, 3.21 g/cm³", "Neighbours: K has 12 F at 2.80 Å [KF₁₂ cuboctahedron]. Mg has 6 F at 1.98 Å [MgF₆ octahedron]. F has 2 Mg at 1.98 Å (180° apart) and 4 K at 2.80 Å. The shortest K–Mg distance is 3.43 Å, K–K 3.96 Å and Mg–Mg 3.96 Å.", "Formation energy: −3.624 eV per atom, from bcc K (space group Im-3m), hcp Mg (space group P6_3/mmc) and F₂ molecules.", "Magnetism: no moments survive from a start with parallel spins.", "Band gap (r²SCAN+rVV10): 8.33 eV, indirect, from R to Γ. The least direct gap is 8.65 eV, at Γ."]}, "run_times": {"this_calculation": ["r²SCAN+rVV10 single point, 2 runs (5 atoms): 2 s (686 k-points) and 4 s (128 k-points, spin-polarised) on 4 vCPUs (AMD EPYC).", "r²SCAN+rVV10 relaxation (5 atoms, 128 k-points, 4 steps): 4 s on 4 vCPUs (AMD EPYC).", "r²SCAN+rVV10 single point with band energies, 2 runs (5 atoms, 128 k-points): 2 s (bands at 44 k-points) and 2 s (bands at 4 k-points) on 4 vCPUs (AMD EPYC).", "Together these used 56 vCPU-seconds."]}}